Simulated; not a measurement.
{"material": "amorphous Si₅₂Ge₃₄Al₁₄ oxide", "family": "silicate glasses and oxynitrides", "design": {"base": "Si", "second": "Ge", "second_percent": 34, "third": "Al", "third_percent": 14, "fourth": null, "fourth_percent": 0, "nitrogen": 0}, "nominal_atomic_percent": {"Al": 4.78, "Ge": 11.6, "O": 65.87, "Si": 17.75}, "method": "One cell of this glass, which learned potentials quenched from the melt and DFT then relaxed. One cell's values scatter about the glass's. Springs kept the hot anions from pairing. So fast a quench leaves more disorder than a real glass has, and the composition may really crystallise or unmix. VASP then calculated the cells in r²SCAN+rVV10 at one k-point, without spin. A cell counts as relaxed if no force is over 0.15 eV/Å. A learned potential proposes how the ions follow a strain or a field, and directions in which it slides are pinned. That can leave one cell's modulus a fifth too high. The moduli are Voigt's averages, an upper bound. Neighbours are counted within 1.32 times the cation's usual distance to its three nearest anions, and their means are over the cations. The mean bond length averages each kind of bond's median. The formation energy is from the elements' crystals and molecules, whose runs had their own cutoff and k-meshes, with no correction. The electrons' responses are plain r²SCAN's. The spectrum is of independent electrons on a finer mesh, with the empty bands raised by HSE06's shift. Tauc's line is fitted where α is 30,000 to 200,000 per cm, and no gap is given where it ends well below the cells' lowest transitions. The index is at 633 nm, from ε∞ in a finite field, with that spectrum's dispersion.", "check_against_measurements": {"summary": "Against measurements on dense films and bulk glasses of oxides and oxynitrides, this method's mean error, and its root-mean-square error in a change, were: density 1% low and 5% (45 cases); Young's modulus 18% low and 21% (29 cases); index 1% high and 3% (34 cases); dielectric constant κ 3% low and 37% (76 cases); Tauc gap 13% low and 23% (31 cases, and 1 with no value). Over amorphous materials of all sorts, they were 1% high and 2% for 50 bond lengths, and 1% high and 13% for 53 coordination numbers. No formation energy or thermal conductivity was compared.", "properties": {"density": {"bar": "met", "least_change_taken_as_resolved": "12%"}, "Young's modulus": {"bar": "missed, with an error in a change of 21% (23% among films), against a bar of 11% and 64% for predicting no change", "least_change_taken_as_resolved": "26%"}, "refractive index": {"bar": "missed, with an error in a change of 4.1% among films, against a bar of 3.5% and 19% for predicting no change", "least_change_taken_as_resolved": "7%"}, "dielectric constant κ": {"bar": "missed, with an error in a change of 37% (45% among films), against a bar of 15% and 90% for predicting no change", "least_change_taken_as_resolved": "45%"}, "Tauc gap": {"bar": "missed, with an error in a change of 23%, against a bar of 9% and 39% for predicting no change", "least_change_taken_as_resolved": "26%"}, "mean bond length": {"bar": "missed, with an error in a change of 2.7% among films, against a bar of 2% and 22% for predicting no change", "least_change_taken_as_resolved": "4%"}, "mean coordination number": {"bar": "missed, with an error in a change of 13% (15% among films), against a bar of 10% and 69% for predicting no change", "least_change_taken_as_resolved": "17%"}}}, "atoms_in_the_cell": {"Al": 4, "Ge": 12, "O": 66, "Si": 18}, "density_g_per_cm3": 2.986, "youngs_modulus_gpa": 69.916, "mean_coordination": 4.029, "mean_bond_length_angstrom": 1.684, "formation_energy_ev_per_atom": -2.503, "bulk_modulus_gpa": 43.778, "shear_modulus_gpa": 28.333, "failures": [], "structure_from_the_learned_potential": {"cubic_cell_side_angstrom": 11.247, "positions_angstrom": {"Al": [[0.213, 3.566, 10.066], [1.85, 9.363, 5.592], [10.357, 9.056, 1.832], [6.447, 2.581, 5.686]], "Ge": [[2.274, 4.277, 7.607], [10.427, 10.895, 6.259], [6.019, 10.912, 4.114], [6.944, 2.737, 0.278], [3.646, 9.576, 2.864], [8.367, 4.738, 9.804], [4.577, 10.338, 6.902], [6.285, 4.148, 3.022], [7.749, 6.881, 7.489], [2.88, 4.556, 10.754], [8.697, 7.472, 4.176], [5.4, 7.272, 4.077]], "O": [[10.318, 5.854, 1.47], [0.169, 5.005, 3.831], [6.181, 6.35, 6.961], [9.345, 8.21, 0.711], [1.691, 7.258, 8.802], [1.447, 0.468, 3.265], [1.307, 4.112, 0.062], [9.914, 10.684, 2.291], [0.898, 11.092, 5.678], [3.492, 5.399, 6.965], [5.385, 9.867, 5.382], [2.471, 2.604, 7.084], [4.948, 3.037, 2.944], [0.737, 4.806, 8.772], [2.71, 10.401, 1.346], [0.701, 8.892, 1.022], [0.563, 8.202, 5.765], [0.702, 0.949, 0.854], [1.306, 10.606, 10.247], [3.314, 6.248, 10.648], [7.16, 3.981, 1.535], [8.383, 5.428, 8.165], [4.867, 3.121, 6.059], [8.975, 1.41, 3.897], [8.508, 1.508, 9.14], [3.011, 9.622, 6.842], [9.957, 1.127, 6.977], [10.341, 9.543, 7.359], [4.232, 7.435, 8.387], [6.249, 1.166, 4.796], [7.483, 10.497, 3.266], [8.31, 6.111, 10.88], [3.157, 3.908, 9.158], [6.976, 3.705, 10.069], [7.81, 8.382, 8.341], [9.998, 8.226, 3.393], [9.865, 3.572, 5.321], [7.784, 10.963, 7.385], [2.399, 9.291, 3.968], [4.381, 7.315, 5.506], [7.021, 7.93, 4.299], [8.023, 1.364, 0.393], [10.611, 6.925, 7.822], [4.607, 8.114, 2.74], [5.59, 9.767, 8.213], [8.817, 5.81, 3.682], [9.774, 3.857, 10.191], [3.036, 1.803, 1.656], [5.411, 1.944, 0.537], [7.368, 3.518, 4.356], [4.002, 4.116, 0.767], [10.036, 11.202, 10.597], [0.429, 1.886, 9.657], [10.874, 6.638, 10.372], [9.479, 10.38, 4.921], [9.029, 7.473, 6.045], [4.52, 0.802, 7.256], [7.648, 2.416, 6.875], [1.025, 4.645, 6.299], [3.139, 1.169, 5.111], [9.543, 3.613, 2.718], [5.638, 5.653, 3.501], [2.984, 8.723, 10.555], [4.738, 10.917, 2.899], [7.565, 10.465, 9.952], [0.829, 2.493, 4.735]], "Si": [[9.683, 6.739, 0.242], [0.345, 6.402, 8.976], [1.824, 9.527, 0.095], [10.1, 5.141, 2.869], [0.216, 3.965, 5.111], [4.327, 2.711, 1.47], [1.954, 0.664, 1.775], [10.544, 8.057, 6.706], [8.529, 0.472, 10.38], [1.583, 1.096, 4.732], [7.176, 9.897, 8.476], [4.537, 6.605, 6.996], [8.985, 11.076, 3.514], [8.422, 1.231, 7.568], [0.28, 0.593, 10.562], [3.79, 1.985, 6.401], [3.109, 7.419, 9.578], [8.977, 2.988, 4.095]]}}, "structure_relaxed_by_dft": {"cubic_cell_side_angstrom": 11.222, "positions_angstrom": {"Al": [[0.213, 3.558, 10.046], [1.844, 9.332, 5.574], [10.347, 9.04, 1.822], [6.427, 2.588, 5.683]], "Ge": [[2.27, 4.259, 7.602], [10.391, 10.865, 6.24], [6.008, 10.897, 4.098], [6.937, 2.728, 0.283], [3.637, 9.571, 2.847], [8.342, 4.726, 9.765], [4.565, 10.302, 6.883], [6.276, 4.156, 3.02], [7.741, 6.864, 7.441], [2.881, 4.536, 10.744], [8.673, 7.459, 4.153], [5.376, 7.278, 4.082]], "O": [[10.271, 5.835, 1.451], [0.163, 5.004, 3.82], [6.168, 6.34, 6.909], [9.32, 8.21, 0.705], [1.694, 7.263, 8.782], [1.428, 0.472, 3.254], [1.304, 4.088, 0.077], [9.912, 10.665, 2.286], [0.887, 11.059, 5.658], [3.481, 5.385, 6.959], [5.368, 9.832, 5.354], [2.449, 2.579, 7.083], [4.95, 3.024, 2.951], [0.75, 4.8, 8.767], [2.696, 10.39, 1.337], [0.705, 8.869, 1.008], [0.556, 8.176, 5.737], [0.693, 0.956, 0.836], [1.315, 10.582, 10.206], [3.29, 6.232, 10.632], [7.161, 3.979, 1.536], [8.356, 5.397, 8.118], [4.841, 3.116, 6.046], [8.963, 1.396, 3.916], [8.494, 1.505, 9.134], [2.993, 9.591, 6.834], [9.934, 1.131, 6.957], [10.316, 9.517, 7.351], [4.241, 7.415, 8.375], [6.256, 1.161, 4.808], [7.462, 10.48, 3.226], [8.284, 6.12, 10.819], [3.166, 3.884, 9.148], [6.946, 3.695, 10.043], [7.81, 8.361, 8.306], [9.984, 8.203, 3.374], [9.84, 3.572, 5.322], [7.766, 10.942, 7.372], [2.389, 9.285, 3.95], [4.338, 7.317, 5.499], [7.002, 7.929, 4.31], [8.03, 1.359, 0.416], [10.586, 6.9, 7.804], [4.606, 8.11, 2.721], [5.579, 9.728, 8.192], [8.779, 5.791, 3.665], [9.753, 3.859, 10.175], [3.027, 1.803, 1.653], [5.411, 1.92, 0.549], [7.354, 3.51, 4.353], [4.019, 4.102, 0.769], [10.021, 11.154, 10.563], [0.425, 1.884, 9.616], [10.854, 6.638, 10.35], [9.434, 10.331, 4.912], [9.015, 7.443, 6.021], [4.512, 0.791, 7.247], [7.624, 2.426, 6.876], [1.019, 4.639, 6.296], [3.129, 1.154, 5.103], [9.529, 3.589, 2.714], [5.609, 5.639, 3.542], [3.003, 8.709, 10.541], [4.718, 10.924, 2.889], [7.545, 10.434, 9.941], [0.823, 2.492, 4.719]], "Si": [[9.652, 6.737, 0.23], [0.354, 6.395, 8.959], [1.831, 9.508, 0.085], [10.069, 5.125, 2.854], [0.216, 3.966, 5.104], [4.328, 2.695, 1.479], [1.937, 0.673, 1.768], [10.52, 8.033, 6.69], [8.513, 0.461, 10.37], [1.571, 1.092, 4.723], [7.163, 9.867, 8.46], [4.525, 6.593, 6.978], [8.965, 11.045, 3.5], [8.402, 1.237, 7.559], [0.281, 0.589, 10.52], [3.774, 1.971, 6.397], [3.117, 7.407, 9.56], [8.958, 2.975, 4.096]]}}, "run_times": ["melt and quench on the learned potential PET-MAD-S 1.6 (with VASP's single points, to correct its pressure), 6 runs (99 to 102 atoms): 4,129 to 6,380 s each on 4 vCPUs (AMD EPYC, Intel Xeon).", "r²SCAN+rVV10 relaxation in VASP, 6 runs (99 to 102 atoms): 638 to 4,303 s each on 16 vCPUs (AMD EPYC, Intel Xeon).", "r²SCAN response to a field in VASP, 4 runs (99 to 100 atoms): 1,076 to 2,387 s each on 16 vCPUs (AMD EPYC, Intel Xeon).", "r²SCAN response to a field in VASP (again, by damped steps, as the Born charges had missed their sum rule), 2 runs (100 atoms): 2,668 to 7,215 s each on 16 vCPUs (AMD EPYC).", "r²SCAN+rVV10 force constants in VASP, 4 runs (99 to 100 atoms): 1,244 to 1,796 s each on 16 vCPUs (AMD EPYC).", "r²SCAN+rVV10 elastic constants in VASP, 5 runs (99 to 102 atoms): 1,413 to 3,237 s each on 16 vCPUs (AMD EPYC, Intel Xeon).", "HSE06 levels in VASP, 4 runs (99 to 100 atoms): 159 to 360 s each on 16 vCPUs (AMD EPYC, Intel Xeon).", "r²SCAN optical spectrum in VASP, 4 runs (99 to 100 atoms): 449 to 1,017 s each on 16 vCPUs (AMD EPYC, Intel Xeon).", "r²SCAN+rVV10 elastic constants in VASP, with no result: 2,409 s on 16 vCPUs (Intel Xeon)."]}